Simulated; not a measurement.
{"formula": "BaSn2S5", "space_group": "Pccn", "property": "Seebeck coefficient against doping and temperature", "of": {"carriers": "electrons"}, "method": {"name": "Boltzmann equation at a constant relaxation time, on HSE06's bands with spin–orbit coupling, as our own script fitted them to its levels and r²SCAN's", "program": "The DFT code and BoltzTraP2 26.3.1", "known_error": "In our only tests with gaps over 1 eV in r²SCAN, on three oxides and TiCoSb, whose gaps reach 2.2 eV, it fell short of all 14 measured coefficients, typically by a third."}, "notes": ["BoltzTraP2 interpolated the bands from 105 k-points that symmetry leaves distinct, and misses further points near the edges by about 7 meV.", "Each mass is that of one parabolic band with as many electrons and the same conductivity or Seebeck coefficient.", "The values without an axis are for grains of all orientations side by side.", "While one sign of carrier conducts, the coefficient depends on how the relaxation time changes with energy, and not on its length. The second set of values has scattering in proportion to the density of states, which in doped crystals missed measurements by more, nearly always falling short, and sometimes had the wrong sign.", "Doping only moves the Fermi level in the static crystal's bands, which is crude at 10²¹ per cm³. Phonon drag and polarons are left out, and whether the crystal can be so doped or so heated isn't calculated.", "The remaining notes are on the crystal's structure and ground state.", "The gap in r²SCAN+rVV10 is typically 20 to 30% too narrow, by our tests."], "caution": "Some of these results are doubtful; see the notes after them.", "values": {"net_doping_per_cm3": [1e+18, 1e+19, 1e+20, 1e+21], "seebeck_coefficient_microvolt_per_K": {"300 K": [-373, -190, -63, -51], "600 K": [-493, -300, -143, -77], "900 K": [-592, -396, -218, -101]}, "seebeck_coefficient_with_scattering_by_density_of_states_microvolt_per_K": {"300 K": [-305, -127, -1, 59], "600 K": [-408, -215, -47, 70], "900 K": [-490, -294, -109, 40]}, "seebeck_coefficient_by_axis_microvolt_per_K": {"a": {"300 K": [-378, -196, -64, -43], "600 K": [-495, -301, -138, -60], "900 K": [-585, -389, -208, -83]}, "b": {"300 K": [-377, -193, -67, -53], "600 K": [-499, -306, -150, -77], "900 K": [-597, -402, -223, -97]}, "c": {"300 K": [-352, -166, -33, -70], "600 K": [-463, -271, -126, -131], "900 K": [-589, -395, -231, -163]}}, "conductivity_over_relaxation_time_1e18_per_ohm_m_s": {"300 K": [0.07, 0.66, 4.8, 15], "600 K": [0.048, 0.46, 3.4, 13], "900 K": [0.027, 0.27, 2.2, 11]}, "conductivity_over_relaxation_time_by_axis_1e18_per_ohm_m_s": {"a": {"300 K": [0.078, 0.75, 5.9, 15], "600 K": [0.056, 0.54, 4.1, 13], "900 K": [0.031, 0.31, 2.5, 11]}, "b": {"300 K": [0.097, 0.93, 7.0, 24], "600 K": [0.069, 0.67, 5.1, 21], "900 K": [0.04, 0.4, 3.4, 17]}, "c": {"300 K": [0.035, 0.31, 1.5, 4.4], "600 K": [0.019, 0.18, 1.1, 4.2], "900 K": [0.0099, 0.096, 0.77, 4.3]}}, "fermi_level_above_the_conduction_band_bottom_eV": {"300 K": [-0.05, 0.02, 0.15, 0.32], "600 K": [-0.17, -0.04, 0.1, 0.29], "900 K": [-0.34, -0.16, 0.03, 0.25]}, "conductivity_mass_in_electron_masses": {"300 K": [0.4, 0.42, 0.59, 1.9], "600 K": [0.59, 0.61, 0.82, 2.2], "900 K": [1.0, 1.1, 1.3, 2.6]}, "seebeck_mass_in_electron_masses": {"300 K": [0.39, 0.41, 0.46, 1.7], "600 K": [0.5, 0.51, 0.61, 1.3], "900 K": [0.71, 0.72, 0.81, 1.2]}, "highest_power_factor_over_relaxation_time_1e10_W_per_m_K2_s": {"300 K": 3.8, "600 K": 7.8, "900 K": 12}, "doping_at_that_power_factor_per_cm3": {"300 K": 1e+21, "600 K": 8e+20, "900 K": 4e+20}, "seebeck_coefficient_at_that_power_factor_microvolt_per_K": {"300 K": -51, "600 K": -83, "900 K": -143}, "with_a_coefficient_of_at_least_100_microvolt_per_K": {"highest_power_factor_over_relaxation_time_1e10_W_per_m_K2_s": {"300 K": 2.6, "600 K": 7.2}, "doping_at_that_power_factor_per_cm3": {"300 K": 2e+19, "600 K": 3e+20}, "seebeck_coefficient_at_that_power_factor_microvolt_per_K": {"300 K": -132, "600 K": -100}}, "gap_of_these_bands_eV": 2.5}, "structure": {"cell": {"a": 6.673, "b": 10.693, "c": 11.352}, "sites": [["Ba", "4c", 0.25, 0.25, 0.1979], ["Sn", "8e", 0.2463, 0.5597, 0.4716], ["S", "4d", 0.25, 0.75, 0.3438], ["S", "8e", 0.0499, 0.5287, 0.6505], ["S", "8e", 0.0708, 0.1357, 0.4364]], "relaxed_in": "r²SCAN+rVV10", "starting_structure": "a measured one from the Crystallography Open Database"}, "ground_state": {"method": "r²SCAN+rVV10", "program": "dft", "energy_above_hull_meV_per_atom": 6, "magnetic_order": "none"}, "notes_on_the_results": {"notes": ["The bands are r²SCAN's, corrected by a fit to HSE06's own levels at 47 k-points. Near the edges the fit misses a point that is left out of it by about 8 meV, on average.", "The bands have a gap of 2.50 eV, against a gap of 1.99 eV in r²SCAN with spin–orbit coupling.", "Within 0.3 eV of their bottom, the conduction bands have minima at Γ (one valley) and at a point near k = (0.13, 0, 0) (2 valleys, 0.29 eV higher). Here k is in the reciprocal axes of the conventional cell. Near the valence band's top the fit misses one of HSE06's own levels by 36 meV. Valleys with a barrier of under 15 meV between them count as one.", "The highest power factor is sought among the dopings of 10¹⁷ to 10²¹ per cm³ that give the coefficient the carriers' own sign, and leave the Fermi level within 0.5 eV of the gap. At 300 K it is still rising at one of those limits. At 300 and 600 K its coefficient is under 100 μV/K in size, so the carriers' own conduction of heat would leave a poor thermoelectric."]}, "run_times": {"this_property": ["r²SCAN single point (32 atoms, 12 k-points): 22 s on 4 vCPUs (AMD EPYC).", "r²SCAN single point (32 atoms, 54 k-points): 13 s on 16 vCPUs (AMD EPYC).", "r²SCAN single point with band energies, 3 runs (32 atoms, 12 k-points): from 9 s (bands at 7 k-points) to 22 s (bands at 48 k-points) on 16 vCPUs (AMD EPYC), summing to 45 s.", "r²SCAN+SOC single point with band energies, 7 runs (32 atoms, 12 k-points): from 25 s (bands at 5 k-points) to 83 s (bands at 23 k-points) on 16 vCPUs (AMD EPYC), summing to 7.5 min.", "Gaussian-process model of a hybrid's correction to the bands, 4 runs: 2 to 3 s each on 4 vCPUs (AMD EPYC), summing to 9 s.", "HSE06+SOC single point with band energies, 7 runs (32 atoms, 8 k-points, bands at 6 k-points, light settings): 5.6 to 9.0 min each on 16 vCPUs (AMD EPYC), summing to 52 min.", "BoltzTraP2, band interpolation and Boltzmann transport (32 atoms, 30 bands, 105 irreducible k-points): 5 s on 4 vCPUs (AMD EPYC).", "BoltzTraP2, band interpolation and search for valleys (32 atoms, 30 bands, 105 irreducible k-points): 3 s on 4 vCPUs (AMD EPYC).", "Together these used 16 vCPU-hours."]}}